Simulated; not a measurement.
{"series": "the step H in the O vacancy → the vacancy + H on a nearby anion, in a cell of charge +1, at the O vacancy of amorphous SiO₂ in a stack of amorphous Hf₀.₅Zr₀.₅O₂ on amorphous SiO₂, by its depth at interface 1, amorphous Hf₀.₅Zr₀.₅O₂ under amorphous SiO₂", "what_changes": "its depth, and with it the local bonds and strain, which differ from site to site", "about": "These values are gathered from the members' own records, and the series may have further members that aren't given here. A pair of members is compared in the methods that have both. The methods disagree on it if two put it in opposite orders, each by more than any stated margin, and it's otherwise too close to tell if one is within that margin. Signs are counted likewise. A percentage is null where the mean size is within the margin. Agreement between methods doesn't show that they're right.", "quantities": [{"quantity": "the barrier from the start, in eV", "methods_and_checks": ["Plane-wave PAW DFT, with waves that fade out about a cutoff of 510 eV and end at 561, the one k-point (¼, ¼, ¼) and 0.01 eV of Gaussian smearing. A learned potential proposed each route, and r²SCAN and HSE06 each relaxed its ends and its elastic band, unless a member's note says otherwise. The other hybrids are single points on HSE06's path, and the other functionals on r²SCAN's. Each member has its own lowest route, so the partner atoms can differ, as well as what the series changes. A route has a start and an end. Each is this route's own local minimum, with the reactants or the products side by side, and their lowest form can lie well under it. Against 10 measured activation energies of H₂'s reaction with dangling bonds and of the H's loss, with zero-point terms, HSE06 was 0.35 eV off on average (16% of their size). That missed our marks, but beat predicting no change between like cases. The others' mean misses were: HISS 0.36 eV (17%), r²SCAN 0.39 eV (18%). At the Si and Ge of a channel, its barriers counted from H₂ in the gas were on average 0.33 eV too low (21%), and its energies to free an H atom 0.48 eV too high (18%). Some of the measured barriers count from H₂ dissolved in the oxide, which could move that first error by 0.1 eV (6%) either way. Those are all in Si, SiGe, SiC or SiO₂, and no other material's, passivant's or step's energy was checked."], "members": [{"member": "at a depth of -0.3 Å (O71, which was bonded to one Si and one Zr)", "note": "In HSE06 the program warned that an end may lie above its minimum, which would make the barrier from it too low. In r²SCAN the end lies under 0.03 eV below the top, and so is hardly a minimum. In r²SCAN another route's end, with the products placed otherwise, lies 0.98 eV under this one's, so the barrier from there is that much higher.", "HSE06": 2.08, "HISS": 2.32, "r²SCAN": 2.17}, {"member": "at a depth of 0.8 Å (O83, which was bonded to two Si and one Zr)", "HSE06": 1.1, "HISS": 1.26, "r²SCAN": 1.13}], "agreement": {"margin": 0.05, "all methods": {"on_each_member's_sign": {"agree": 2, "disagree": 0}, "on_each_pair's_order": {"agree": 1, "disagree": 0}}, "HISS against HSE06": {"on_each_member's_sign": {"agree": 2, "disagree": 0}, "on_each_pair's_order": {"agree": 1, "disagree": 0}, "mean_difference": 0.2, "mean_absolute_difference_as_percent_of_the_mean_size": 12.6, "mean_absolute_difference_in_changes_between_members_as_percent_of_their_mean_size": 8.2}, "r²SCAN against HSE06": {"on_each_member's_sign": {"agree": 2, "disagree": 0}, "on_each_pair's_order": {"agree": 1, "disagree": 0}, "mean_difference": 0.06, "mean_absolute_difference_as_percent_of_the_mean_size": 3.8, "mean_absolute_difference_in_changes_between_members_as_percent_of_their_mean_size": 6.1}}}, {"quantity": "the reverse barrier, in eV", "methods_and_checks": ["Plane-wave PAW DFT, with waves that fade out about a cutoff of 510 eV and end at 561, the one k-point (¼, ¼, ¼) and 0.01 eV of Gaussian smearing. A learned potential proposed each route, and r²SCAN and HSE06 each relaxed its ends and its elastic band, unless a member's note says otherwise. The other hybrids are single points on HSE06's path, and the other functionals on r²SCAN's. Each member has its own lowest route, so the partner atoms can differ, as well as what the series changes. A route has a start and an end. Each is this route's own local minimum, with the reactants or the products side by side, and their lowest form can lie well under it. Against 10 measured activation energies of H₂'s reaction with dangling bonds and of the H's loss, with zero-point terms, HSE06 was 0.35 eV off on average (16% of their size). That missed our marks, but beat predicting no change between like cases. The others' mean misses were: HISS 0.36 eV (17%), r²SCAN 0.39 eV (18%). At the Si and Ge of a channel, its barriers counted from H₂ in the gas were on average 0.33 eV too low (21%), and its energies to free an H atom 0.48 eV too high (18%). Some of the measured barriers count from H₂ dissolved in the oxide, which could move that first error by 0.1 eV (6%) either way. Those are all in Si, SiGe, SiC or SiO₂, and no other material's, passivant's or step's energy was checked."], "members": [{"member": "at a depth of -0.3 Å (O71, which was bonded to one Si and one Zr)", "note": "In HSE06 the program warned that an end may lie above its minimum, which would make the barrier from it too low. In r²SCAN the end lies under 0.03 eV below the top, and so is hardly a minimum. In r²SCAN another route's end, with the products placed otherwise, lies 0.98 eV under this one's, so the barrier from there is that much higher.", "HSE06": 0.08, "HISS": 0.13, "r²SCAN": 0.03}, {"member": "at a depth of 0.8 Å (O83, which was bonded to two Si and one Zr)", "HSE06": 1.79, "HISS": 1.94, "r²SCAN": 1.73}], "agreement": {"margin": 0.05, "all methods": {"on_each_member's_sign": {"agree": 1, "disagree": 0, "too_close_to_tell": 1}, "on_each_pair's_order": {"agree": 1, "disagree": 0}}, "HISS against HSE06": {"on_each_member's_sign": {"agree": 2, "disagree": 0}, "on_each_pair's_order": {"agree": 1, "disagree": 0}, "mean_difference": 0.1, "mean_absolute_difference_as_percent_of_the_mean_size": 10.7, "mean_absolute_difference_in_changes_between_members_as_percent_of_their_mean_size": 5.8}, "r²SCAN against HSE06": {"on_each_member's_sign": {"agree": 1, "disagree": 0, "too_close_to_tell": 1}, "on_each_pair's_order": {"agree": 1, "disagree": 0}, "mean_difference": -0.055, "mean_absolute_difference_as_percent_of_the_mean_size": 5.9, "mean_absolute_difference_in_changes_between_members_as_percent_of_their_mean_size": 0.6}}}, {"quantity": "the reaction energy, in eV", "methods_and_checks": ["Plane-wave PAW DFT, with waves that fade out about a cutoff of 510 eV and end at 561, the one k-point (¼, ¼, ¼) and 0.01 eV of Gaussian smearing. A learned potential proposed each route, and r²SCAN and HSE06 each relaxed its ends and its elastic band, unless a member's note says otherwise. The other hybrids are single points on HSE06's path, and the other functionals on r²SCAN's. Each member has its own lowest route, so the partner atoms can differ, as well as what the series changes. A route has a start and an end. Each is this route's own local minimum, with the reactants or the products side by side, and their lowest form can lie well under it. Against 10 measured activation energies of H₂'s reaction with dangling bonds and of the H's loss, with zero-point terms, HSE06 was 0.35 eV off on average (16% of their size). That missed our marks, but beat predicting no change between like cases. The others' mean misses were: HISS 0.36 eV (17%), r²SCAN 0.39 eV (18%). At the Si and Ge of a channel, its barriers counted from H₂ in the gas were on average 0.33 eV too low (21%), and its energies to free an H atom 0.48 eV too high (18%). Some of the measured barriers count from H₂ dissolved in the oxide, which could move that first error by 0.1 eV (6%) either way. Those are all in Si, SiGe, SiC or SiO₂, and no other material's, passivant's or step's energy was checked."], "members": [{"member": "at a depth of -0.3 Å (O71, which was bonded to one Si and one Zr)", "note": "In HSE06 the program warned that an end may lie above its minimum, which would make the barrier from it too low. In r²SCAN the end lies under 0.03 eV below the top, and so is hardly a minimum. In r²SCAN another route's end, with the products placed otherwise, lies 0.98 eV under this one's, so the barrier from there is that much higher.", "HSE06": 2.01, "HISS": 2.2, "r²SCAN": 2.14}, {"member": "at a depth of 0.8 Å (O83, which was bonded to two Si and one Zr)", "HSE06": -0.69, "HISS": -0.69, "r²SCAN": -0.6}], "agreement": {"margin": 0.05, "all methods": {"on_each_member's_sign": {"agree": 2, "disagree": 0}, "on_each_pair's_order": {"agree": 1, "disagree": 0}}, "HISS against HSE06": {"on_each_member's_sign": {"agree": 2, "disagree": 0}, "on_each_pair's_order": {"agree": 1, "disagree": 0}, "mean_difference": 0.095, "mean_absolute_difference_as_percent_of_the_mean_size": 7.0, "mean_absolute_difference_in_changes_between_members_as_percent_of_their_mean_size": 7.0}, "r²SCAN against HSE06": {"on_each_member's_sign": {"agree": 2, "disagree": 0}, "on_each_pair's_order": {"agree": 1, "disagree": 0}, "mean_difference": 0.11, "mean_absolute_difference_as_percent_of_the_mean_size": 8.1, "mean_absolute_difference_in_changes_between_members_as_percent_of_their_mean_size": 1.5}}}]}